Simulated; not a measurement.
{"formula": "WMo2Te2Se4", "space_group": "P3m1", "property": "orbital make-up of the electronic states", "method": {"name": "r²SCAN+rVV10, with Löwdin's projections of the states", "program": "our DFT code", "known_error": "In our tests on 61 crystals, our DFT code and VASP agreed within 0.05 eV on a centre and 1 point on a share nine times in ten, but another choice of orbitals often changes a share by 10 to 60% of itself, and typically moves a centre by 0.1 eV, or by 0.3 for an early metal's d and 0.7 for a metal's p."}, "notes": ["Our DFT code projects the states on free atoms' orbitals, made orthogonal by Löwdin's method, and our own script averages over energy, so counts and shares are approximate.", "A shell's centre is the mean energy of the middle 80% of its filled states, over all its element's atoms, and its marks are the means around their 10% and 90% points. Its count includes its share of the bonds, so a formally empty shell has one too.", "Energies are from the valence-band top, and states are counted down to −17 eV. A shell may have gaps between its marks, so its centre is a mean and needn't be a level. Weight in a distant band can pull a mark far out, and the centre too.", "The shares of the highest filled and the lowest empty state are means over any states that are degenerate with them. Those within 0.3 eV can differ, since a flatter band nearby can outweigh that state.", "The rest of the states lies in shells that aren't named, such as most elements' outer s, or in no orbital, as between the atoms. Most metals' empty p shells aren't projected on, so their neighbours' counts and shares take in part of that weight.", "These states are calculated without spin–orbit coupling, which would split Se 4p, Te 5p and W 5d, and could mix or swap the make-up of the band edges.", "The remaining notes are on the crystal's structure and ground state.", "The ground state's two gaps alone don't show whether spin–orbit coupling has inverted the bands.", "Without spin–orbit coupling, a narrow gap in r²SCAN+rVV10 of a compound of Sb, Te, Hg or Tl can be too wide as well as too narrow.", "With spin–orbit coupling a gap in r²SCAN+rVV10 is usually too narrow, unless the bands are inverted, so it needn't be nearer the real one than the gap without."], "caution": "The crystal's structure or ground state is in some doubt; see the notes after the results.", "values": {"filled_shells": {"W 5d": {"electrons_per_atom": 5.3, "centre_eV": -2.42, "lower_mark_eV": -6.8, "upper_mark_eV": -0.4}, "Mo 4d": {"electrons_per_atom": 5.2, "centre_eV": -3.3, "lower_mark_eV": null, "upper_mark_eV": -1.2}, "Te 5s": {"electrons_per_atom": 1.8, "centre_eV": -11.37, "lower_mark_eV": -13.0, "upper_mark_eV": -5.9}, "Te 5p": {"electrons_per_atom": 4.1, "centre_eV": -3.32, "lower_mark_eV": -6.1, "upper_mark_eV": -0.8}, "Se 4p": {"electrons_per_atom": 4.2, "centre_eV": -3.83, "lower_mark_eV": -5.9, "upper_mark_eV": -1.8}}, "shares_within_0.3_eV_of_the_valence_band_top_percent": {"Te 5p": 50, "W 5d": 42, "Mo 4d": 1, "the rest": 6}, "shares_within_0.3_eV_of_the_conduction_band_bottom_percent": {"Mo 4d": 79, "Se 4p": 14, "W 5d": 1, "the rest": 6}, "shares_of_the_highest_filled_state_percent": {"W 5d": 78, "Te 5p": 15, "Mo 4d": 1, "the rest": 6}, "shares_of_the_lowest_empty_state_percent": {"Mo 4d": 82, "Se 4p": 11, "the rest": 7}}, "structure": {"cell": {"a": 3.379, "c": 20.844}, "sites": [["W", "1a", 0, 0, 0], ["Mo", "1a", 0, 0, 0.3601], ["Mo", "1b", "1/3", "2/3", 0.671], ["Te", "1b", "1/3", "2/3", 0.0894], ["Te", "1b", "1/3", "2/3", 0.9105], ["Se", "1a", 0, 0, 0.5926], ["Se", "1a", 0, 0, 0.7494], ["Se", "1b", "1/3", "2/3", 0.2818], ["Se", "1b", "1/3", "2/3", 0.4385]], "relaxed_in": "r²SCAN+rVV10", "starting_structure": "a calculated one from the Alexandria database"}, "ground_state": {"method": "r²SCAN+rVV10", "program": "our DFT code", "energy_above_hull_meV_per_atom": 65, "magnetic_order": "none"}, "notes_on_the_results": {"notes": ["Part of Mo 4d lies far down, among the s bands, which pull its lower mark down to −7.7 eV, so that isn't given as a value.", "The remaining notes are on the crystal's structure and ground state.", "Another structure of this formula, one from the Materials Project in space group P3m1 too but with its atoms arranged differently, lies 9 meV per atom below the crystal."]}, "run_times": {"this_property": ["Our DFT code, r²SCAN+rVV10 single point with density of states (9 atoms, 300 k-points, 1,083-point k-mesh for the density of states): 22 s on 16 vCPUs (AMD EPYC)."]}}